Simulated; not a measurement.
{"formula": "Ni3Pt4Al", "space_group": "I4/mmm", "property": "magnetic moments under pressure", "method": {"name": "r²SCAN, from cells of slightly less and more volume with the shape and atoms relaxed, at 0 K", "program": "dft", "known_error": "In our tests of r²SCAN on three strongly magnetic metals, the net moment's fall with pressure was within 12% of the measured one in two of them, but three times too small in YFe₂, and in 29 crystals whose d ln m/d ln V was 1 or more, another meta-GGA found no magnetic order in half, and typically differed by a factor of two in the rest."}, "notes": ["The values leave out spin–orbit coupling.", "The remaining notes are on the crystal's structure and ground state.", "r²SCAN can give a metal moments that are too large, or that the real one lacks, and can choose the wrong order."], "values": {"log_moment_slope_with_log_volume": 1.08, "hydrostatic_bulk_modulus_GPa": 228}, "structure": {"cell": {"a": 3.871, "c": 14.253}, "sites": [["Ni", "2a", 0, 0, 0], ["Ni", "4e", 0, 0, 0.2487], ["Pt", "8g", 0, 0.5, 0.1251], ["Al", "2b", 0, 0, 0.5]], "relaxed_in": "r²SCAN", "starting_structure": "a calculated one from the Alexandria database"}, "ground_state": {"method": "r²SCAN", "program": "dft", "energy_above_hull_meV_per_atom": 6, "magnetic_order": "ferromagnetic"}, "notes_on_the_results": {"notes": ["With 2% less and more volume (steps of 0.02 in ln V), and the shape and atoms relaxed, in the same magnetic order, the pressure changes by +4.79 and −4.32 GPa, which is a bulk modulus of 228 GPa. Each 1% of volume changes a by 0.30% and c by 0.41%.", "The integral of the spin density's size, which is 0.49 μB per atom, changes by −2.08% when squeezed and by +2.22% when stretched, so d ln m/d ln V is 1.08. The net moment changes by −0.059 and +0.066 μB per formula unit."]}, "run_times": {"this_property": ["r²SCAN relaxation in a fixed cell, 7 runs (8 atoms, 800 k-points, spin-polarised): from 10 s (1 step) to 17 s (3 steps) on 16 vCPUs (AMD EPYC), summing to 96 s."]}}